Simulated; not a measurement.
{"formula": "C8H9NO3", "space_group": "P-1", "property": "effective masses", "method": {"name": "r²SCAN+rVV10 without spin–orbit coupling or phonons, as the bare bands' conductivity masses, averaged over each edge's carriers at 300 K", "program": "The DFT code and BoltzTraP2 26.3.1"}, "notes": ["A carrier's mass is the harmonic mean over directions.", "The distance to the next band is the least at one k-point, among the states within 0.1 eV of the edge.", "Coordinates of k are in the reciprocal axes of the conventional cell.", "The remaining notes are on the crystal's structure and ground state.", "In a crystal of molecules, the gap in r²SCAN+rVV10 was typically 35 to 45% narrower than by G₀W₀ in our tests."], "structure": {"cell": {"a": 6.997, "b": 7.274, "c": 7.712, "alpha": 98.72, "beta": 97.81, "gamma": 109.29}, "sites": [["C", "2i", 0.0125, 0.2206, 0.2695], ["C", "2i", 0.0377, 0.7174, 0.8813], ["C", "2i", 0.0809, 0.2836, 0.9842], ["C", "2i", 0.0894, 0.7813, 0.575], ["C", "2i", 0.246, 0.222, 1.0052], ["C", "2i", 0.2912, 0.1449, 0.1611], ["C", "2i", 0.4128, 0.3367, 0.7612], ["C", "2i", 0.437, 0.6953, 0.3507], ["H", "2i", 0.0171, 0.3266, 0.5418], ["H", "2i", 0.042, 0.3328, 0.8634], ["H", "2i", 0.1343, 0.9276, 0.5396], ["H", "2i", 0.1685, 0.669, 0.8946], ["H", "2i", 0.2261, 0.7435, 0.6073], ["H", "2i", 0.3831, 0.5697, 0.415], ["H", "2i", 0.3075, 0.7174, 0.2725], ["H", "2i", 0.4582, 0.1277, 0.8964], ["H", "2i", 0.4849, 0.1706, 0.5441], ["O", "2i", 0.1725, 0.1534, 0.2883], ["O", "2i", 0.3277, 0.4574, 0.7416], ["O", "2i", 0.4221, 0.0703, 0.1886], ["N", "2i", 0.3757, 0.2188, 0.8843]], "relaxed_in": "r²SCAN+rVV10", "starting_structure": "a measured one from the Crystallography Open Database"}, "values": {"electron_mass_mₑ": 4.9, "electron_masses_by_direction_mₑ": {"at 23° from [110]": 3.1, "at 16° from a": 5.3, "at 17° from the normal to the ab plane": 10}, "electron_density_of_states_mass_mₑ": 5.4, "effective_density_of_conduction_states_at_300_K_per_cm3": 3.1e+20, "conduction_bottom_at": "Γ", "distance_to_the_next_conduction_band_eV": 0.14, "hole_mass_mₑ": 6.6, "hole_masses_by_direction_mₑ": {"at 17° from [10−1]": 3.0, "at 23° from [101]": 10, "at 6° from the normal to the ac plane": 40}, "hole_density_of_states_mass_mₑ": 8.9, "effective_density_of_valence_states_at_300_K_per_cm3": 6.6e+20, "valence_top_at": "zone-boundary point k = (0, 0.5, 0)", "distance_to_the_next_valence_band_eV": 0.01}, "ground_state": {"method": "r²SCAN+rVV10", "program": "dft", "energy_above_hull_meV_per_atom": 186, "magnetic_order": "none"}, "notes_on_the_results": {"notes": ["The valence band comes within 0.02 eV of its top at Γ too.", "The remaining notes are on the crystal's structure and ground state.", "Its volume ends 6% smaller than in the measured structure from which it began. The calculation leaves out thermal and zero-point expansion."], "on_the_method": {"known_error": "We have no test on crystals of molecules or on bands as narrow as its electrons' and holes', whose masses depend strongly on the functional, and whose real carriers often hop as small polarons."}}, "run_times": {"this_property": ["r²SCAN+rVV10 single point with band energies, 6 runs (42 atoms, 36 k-points): from 6 s (bands at 14 k-points) to 43 s (bands at 320 k-points) on 16 vCPUs, summing to 2.1 min.", "BoltzTraP2, band interpolation and Boltzmann transport (42 atoms, 4 bands, 369 irreducible k-points): 5 s on 4 vCPUs (AMD EPYC).", "Together these used 34 vCPU-minutes."]}}